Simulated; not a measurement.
{"formula": "MgIrF6", "space_group": "P312", "property": "lattice thermal conductivity", "of": {"temperature_K": 600}, "method": {"name": "the phonons' Boltzmann equation with three-phonon, four-phonon and isotope scattering but none by spins, and wave-like tunnelling between branches, on forces from r²SCAN", "program": "The DFT code, phono3py 4.13 and FourPhonon 1.3, with our own scripts for the force constants", "known_error": "Our test against measurement left out runs that failed such a check."}, "notes": ["The crystal is taken as perfectly ordered, and any mixing of its elements on one kind of site, as in a solid solution, would usually lower the conductivity, and greatly if their masses differ widely.", "The forces are those of the antiferromagnetic state that was calculated, at 0 K. Heat that the spins carry is left out, and so is their scattering of phonons. That scattering would lower the lattice's part, above all where the spins are disordered. In our test at 300 K, MnF₂, MnO and MnTe, and NiO and Fe₂O₃ with a U, came out at 0.7 to 1.4 times their measured conductivities, but Cr₂O₃ at 3.4 times.", "Wavevectors q are in the reciprocal axes of the conventional cell.", "The values leave out spin–orbit coupling.", "The remaining notes are on the crystal's structure and ground state.", "With spin–orbit coupling a gap in r²SCAN is usually too narrow, so it needn't be nearer the real one than the gap without.", "The magnetic orders were compared without spin–orbit coupling, which is strong on Ir, and can change which is lowest.", "r²SCAN can choose the wrong magnetic order, or give one to a crystal that really has none."], "caution": "Some of these results are doubtful; see the notes after them.", "values": {"conductivity_W_per_m_K": null}, "structure": {"cell": {"a": 4.845, "c": 4.651}, "sites": [["Mg", "1a", 0, 0, 0], ["Ir", "1d", "1/3", "2/3", 0.5], ["F", "6l", 0.0136, 0.3413, 0.2513]], "relaxed_in": "r²SCAN", "starting_structure": "a calculated one from the Alexandria database"}, "ground_state": {"method": "r²SCAN", "program": "dft", "energy_above_hull_meV_per_atom": 15, "magnetic_order": "antiferromagnetic"}, "notes_on_the_results": {"notes": ["The conductivity isn't settled, since the fitted force constants miss the harmonic forces by 6.7%, where the limit is 5%. That is a failure of the fit, which in a magnet or a metal can come of the electrons changing their state as the atoms move.", "The fitted force constants miss the cubic forces by 29.0%, where the limit is 25%. That is a failure of the fit, which in a magnet or a metal can come of the electrons changing their state as the atoms move. The solution itself came to 2.77 W/(m K), as a mean over directions. That and the figures below may be far off, and count as no values. The force constants were fitted to the forces in 84 randomly displaced supercells, with Born charges found by perturbation theory with PBEsol+U, on the crystal as relaxed in that, with a U of 2.5 eV on Ir.", "By direction, the solution came to 2.38 W/(m K) in the plane of a and b, and 3.57 along c.", "The heat capacity is 3.32 MJ/(m³ K). In displacements as large as classical thermal motion's, the cubic forces are 26% of the harmonic ones. The strongest bonds set that figure, which says little of a loosely held atom. Over all the modes, most of which carry little heat, the phonons' widths are on average 6.0% of their frequencies. Four-phonon collisions make 14% of the scattering of those that carry the heat.", "Half of the heat is carried by phonons below 56 cm⁻¹, and nine tenths below 215, in a spectrum that reaches 646 and whose widest gap runs from 319 to 358. Half is carried by free paths of over 12 nm, in modes that hold 1.2% of the heat capacity. Half is carried by phonons that are faster than 2.3 km/s, and half by those that live longer than 4.6 ps. These medians follow whichever modes still carry the heat, so more scattering can raise them.", "By frequency, in steps of 50 cm⁻¹ from zero, the shares of the heat are 45, 37, 3, 4, 3, 2, 0, 0 and 1%, with 4% above 450. By branch, counted from the lowest at each wavevector, the first 6 carry 29, 26, 27, 1, 1 and 2%, and the other 18 together 13%.", "These are the 8 modes with the largest shares of the heat on this mesh of 1,331 wavevectors, each with its number of equivalent wavevectors, its frequency, speed and lifetime, and their joint share: branch 3 at q = (1/11, 0, 0), ×6, 30 cm⁻¹, 4.0 km/s, 24 ps, 6.2%; branch 3 at q = (1/11, 0, 1/11), ×12, 45 cm⁻¹, 4.3 km/s, 9.4 ps, 4.7%; branch 3 at q = (0, 0, 1/11), ×2, 29 cm⁻¹, 4.4 km/s, 26 ps, 2.7%; branch 2 at q = (1/11, 0, 1/11), ×12, 23 cm⁻¹, 2.6 km/s, 13 ps, 2.5%; branch 1 at q = (1/11, 0, 1/11), ×12, 20 cm⁻¹, 2.1 km/s, 21 ps, 2.4%; branch 1 at q = (1/11, 0, 0), ×6, 13 cm⁻¹, 2.2 km/s, 30 ps, 2.2%; branch 2 at q = (1/11, 0, 0), ×6, 21 cm⁻¹, 2.7 km/s, 16 ps, 2.0%; branch 1 at q = (1/11, 0, 2/11), ×12, 33 cm⁻¹, 2.5 km/s, 10 ps, 1.4%. The modes nearest Γ also stand for the longer waves that the mesh misses, so their shares, and those of the lowest frequencies, depend on the mesh.", "It would be 14% higher without four-phonon scattering, the same with one isotope of each element, and the same by relaxation times, which treat every collision as resisting the flow. Tunnelling between modes gives 19% of it, or 0.51 W/(m K), which is left out of the shares of the heat above. Our own correction for the longest sound waves, which phono3py's mesh samples poorly, gives 9% of the conductivity. In grains of 100 nm, whose walls scatter every phonon, it is 2.37 W/(m K), or 86% as much. That includes 0.51 W/(m K) of tunnelling, which was calculated again with the walls' scattering added to the modes' widths. Of the heat in those grains, tunnelling aside, half is carried below 62 cm⁻¹ and nine tenths below 245, and the lowest three branches carry 79%. With tunnelling, the conductivity within such a grain is 1.99 W/(m K) along a, 1.99 along b and 3.14 along c. Tunnelling isn't calculated again for the mean values without four-phonon scattering and with one isotope of each element, but is held at 0.51 W/(m K).", "By the fitted force constants, the lowest optical mode at Γ is 141 cm⁻¹, with 94% of its kinetic energy on F; and the lowest mode of the waves that double the cell, at M, is 65 cm⁻¹, moving the atoms mostly perpendicular to c, with 60% of its kinetic energy on Ir and 32% on F. A mode can be low because its atoms are heavy, so these shares needn't show which atom is held most loosely.", "At 600 K its phonons are strongly damped. Heat then also shifts their frequencies, which is left out, and can change the value by a third or more.", "A separate calculation of its harmonic spectrum, by frozen waves, found no imaginary mode at its own wavevectors.", "The remaining notes are on the crystal's structure and ground state.", "The crystal lies 15 meV per atom above another structure of this formula, one built by analogy with a form of MgRhF₆, in space group R-3.", "Without a U, the gap in r²SCAN of a compound with moments on an open d shell can be several times too narrow.", "Spin–orbit coupling takes the ground state's largest spin moment from 0.51 to 0.32 μB."]}, "run_times": {"this_property": ["Drawing of randomly displaced supercells: 2 s on 4 vCPUs (AMD EPYC).", "r²SCAN single point, 88 runs (spin-polarised): from 25 s (64 atoms, 2×2×2 k-mesh) to 3.3 min (80 atoms, 18 k-points) on 16 vCPUs, summing to 1.8 h.", "PBEsol+U single point, 5 runs (16 atoms, spin-polarised): from 9 s (32 k-points, light settings) to 28 s (256 k-points) on 4 vCPUs (Intel Xeon), summing to 69 s.", "PBEsol+U search for the lowest filling of the orbitals, 2 runs (16 atoms, 18 k-points, spin-polarised, light settings): 6 to 34 s each on 4 vCPUs (Intel Xeon).", "PBEsol+U relaxation (16 atoms, 75 k-points, spin-polarised, 5 steps): 23 s on 4 vCPUs (Intel Xeon).", "PBEsol+U single point with band energies, 2 runs (16 atoms, 256 k-points, spin-polarised): 10 s (bands at 24 k-points) and 14 s (bands at 54 k-points) on 16 vCPUs (Intel Xeon).", "PBEsol+U DFPT permittivity and Born charges with their ground state (16 atoms, 150 k-points, further k-points of its own for the field's response, spin-polarised): 26 s on 16 vCPUs (Intel Xeon).", "phono3py and FourPhonon, phonon Boltzmann transport with three-phonon scattering and randomly sampled four-phonon processes, after a fit of force constants to given forces (8 atoms, 1,331 three-phonon q-points): 4.8 min on 16 vCPUs (AMD EPYC).", "Together these used 30 vCPU-hours."]}}